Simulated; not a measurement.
{"material": "amorphous Hf₆₇Al₂₃Mg₁₀ oxide", "family": "amorphous high-κ oxides", "design": {"base": "Hf", "second": "Al", "second_percent": 23, "third": "Mg", "third_percent": 10, "fourth": null, "fourth_percent": 0, "nitrogen": 0}, "nominal_atomic_percent": {"Al": 8.26, "Hf": 24.06, "Mg": 3.59, "O": 64.09}, "method": "The learned potential PET-MAD-S 1.6 cooled 6 melts of about 99 atoms (starting temperature 4000 to 4500 K) at 88 to 99 K/ps, with its pressure corrected to DFT's, to 45% of their starting temperature, and then to 300 K in a few ps. r²SCAN+rVV10 then relaxed each glass's atoms and volume at 0 K. Springs kept the hot anions from pairing. So fast a quench leaves more disorder than a real glass has, and the composition may really crystallise or unmix. VASP then calculated the cells in r²SCAN+rVV10 at one k-point, without spin. A cell counts as relaxed if no force is over 0.15 eV/Å. A learned potential proposes how the ions follow a strain or a field, and directions in which it slides are pinned. That can leave one cell's modulus a fifth too high. The moduli are Voigt's averages, an upper bound. Neighbours are counted within 1.32 times the cation's usual distance to its three nearest anions, and their means are over the cations. The mean bond length averages each kind of bond's median. The formation energy is from the elements' crystals and molecules, whose runs had their own cutoff and k-meshes, with no correction. The electrons' responses are plain r²SCAN's. The spectrum is of independent electrons on a finer mesh, with the empty bands raised by HSE06's shift. Tauc's line is fitted where α is 30,000 to 200,000 per cm, and no gap is given where it ends well below the cells' lowest transitions. The index is at 633 nm, from ε∞ in a finite field, with that spectrum's dispersion.", "check_against_measurements": {"summary": "Against measurements on dense films and bulk glasses of oxides and oxynitrides, this method's mean error, and its root-mean-square error in a change, were: density 1% low and 5% (45 cases); Young's modulus 18% low and 21% (29 cases); index 1% high and 3% (34 cases); dielectric constant κ 3% low and 37% (76 cases); Tauc gap 13% low and 23% (31 cases, and 1 with no value). Over amorphous materials of all sorts, they were 1% high and 2% for 50 bond lengths, and 1% high and 13% for 53 coordination numbers. No formation energy or thermal conductivity was compared.", "properties": {"density": {"bar": "met", "least_change_taken_as_resolved": "12%"}, "Young's modulus": {"bar": "missed, with an error in a change of 21% (23% among films), against a bar of 11% and 64% for predicting no change", "least_change_taken_as_resolved": "26%"}, "refractive index": {"bar": "missed, with an error in a change of 4.1% among films, against a bar of 3.5% and 19% for predicting no change", "least_change_taken_as_resolved": "7%"}, "dielectric constant κ": {"bar": "missed, with an error in a change of 37% (45% among films), against a bar of 15% and 90% for predicting no change", "least_change_taken_as_resolved": "57%"}, "Tauc gap": {"bar": "missed, with an error in a change of 23%, against a bar of 9% and 39% for predicting no change", "least_change_taken_as_resolved": "26%"}, "mean bond length": {"bar": "missed, with an error in a change of 2.7% among films, against a bar of 2% and 22% for predicting no change", "least_change_taken_as_resolved": "4%"}, "mean coordination number": {"bar": "missed, with an error in a change of 13% (15% among films), against a bar of 10% and 69% for predicting no change", "least_change_taken_as_resolved": "17%"}}}, "density_g_per_cm3": {"mean": 7.957, "standard_error": 0.101, "cells": 6}, "youngs_modulus_gpa": {"mean": 155.899, "standard_error": 4.305, "cells": 6}, "refractive_index": {"mean": 1.986, "standard_error": 0.011, "cells": 4}, "static_dielectric_constant": {"mean": 16.562, "standard_error": 1.018, "cells": 4}, "tauc_gap_ev": {"mean": 5.645, "standard_error": 0.073, "cells": 4}, "mean_coordination": {"mean": 5.887, "standard_error": 0.079, "cells": 6}, "mean_bond_length_angstrom": {"mean": 2.053, "standard_error": 0.004, "cells": 6}, "formation_energy_ev_per_atom": {"mean": -3.57, "standard_error": 0.01, "cells": 6}, "reuss_lower_bound_on_youngs_modulus_gpa": 139.303, "neighbours": {"Al": {"O": {"number": 4.646, "median_distance_angstrom": 1.814}}, "Hf": {"O": {"number": 6.42, "median_distance_angstrom": 2.111}}, "Mg": {"O": {"number": 5.136, "median_distance_angstrom": 2.052}}, "O": {"Al": {"number": 0.587, "median_distance_angstrom": 1.814}, "Hf": {"number": 2.416, "median_distance_angstrom": 2.111}, "Mg": {"number": 0.297, "median_distance_angstrom": 2.052}}}, "spectrum": {"note": "Near and below the gap it includes the defect states that so fast a quench leaves.", "photon_energy_ev": [4.6, 5.1, 5.6, 6.1, 6.6, 7.1, 7.6, 8.1, 8.6], "epsilon_2": [0.0, 0.005, 0.043, 0.272, 1.023, 2.293, 3.497, 4.223, 4.621]}, "notes_on_the_results": {"remarks": ["HSE06's highest filled and lowest empty levels at Γ, which may be a defect's, lie 5.38, 5.84, 5.05, 5.01 eV apart in the cells. It puts the six levels on each side of the gap 1.12 eV further apart, on average, than r²SCAN does.", "Tauc's line is fitted to the cells' mean r²SCAN spectrum of independent electrons, raised by that much, where α is 30,000 to 200,000 cm⁻¹. α first reaches 10,000 cm⁻¹ at 5.85 eV and 100,000 cm⁻¹ at 6.50 eV.", "The cells' own indices are 2.007, 1.994, 1.955, 1.988, and those cells' mean density is 7.898 g/cm³."]}, "run_times": ["melt and quench on the learned potential PET-MAD-S 1.6, 3 runs (97 to 100 atoms): 5,415 to 5,777 s each on 4 vCPUs (Intel Xeon).", "r²SCAN+rVV10 relaxation in VASP, 6 runs (97 to 100 atoms): 268 to 556 s each on 16 vCPUs (AMD EPYC, Intel Xeon).", "r²SCAN response to a field in VASP, 4 runs (98 to 100 atoms): 794 to 1,299 s each on 16 vCPUs (AMD EPYC, Intel Xeon).", "r²SCAN+rVV10 force constants in VASP, 4 runs (98 to 100 atoms): 288 to 723 s each on 16 vCPUs (AMD EPYC).", "r²SCAN+rVV10 elastic constants in VASP, 6 runs (97 to 100 atoms): 693 to 1,341 s each on 16 vCPUs (AMD EPYC, Intel Xeon).", "HSE06 levels in VASP, 4 runs (98 to 100 atoms): 155 to 241 s each on 16 vCPUs (AMD EPYC).", "r²SCAN optical spectrum in VASP, 4 runs (98 to 100 atoms): 534 to 723 s each on 16 vCPUs (AMD EPYC, Intel Xeon).", "melt and quench on the learned potential PET-MAD-S 1.6 (with VASP's single points, to correct its pressure), 3 runs (98 to 100 atoms): 6,756 to 7,122 s each on 4 vCPUs (AMD EPYC, Intel Xeon)."]}